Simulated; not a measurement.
{"formula": "CaY3Mg8", "space_group": "P3m1", "property": "Bader charges", "method": {"name": "r²SCAN, with Bader's analysis of the density", "program": "our DFT code", "known_error": "In our tests on over 100 crystals, our DFT code's and VASP's mean charges of an element differed by 0.01 e in the median, and by about 0.3 e at most, in perchlorates, where our DFT code's match a calculation with all the electrons."}, "notes": ["Sites are numbered by element in the order of the structure's list, and are given only where an element's atoms differ by 0.05 e or more.", "A Bader charge is not an oxidation state: in a salt it's usually smaller, and in an alloy it also counts how the atoms share the space.", "Our own script averages the atoms' charges, and gives any maximum of the density on a bond between two like atoms of a non-metal or metalloid to those atoms.", "Electrons between the atoms, as in an electride, count as an atom's unless the density has a maximum there."], "caution": "Some of these results are doubtful; see the notes after them.", "structure": {"cell": {"a": 6.089, "c": 9.92}, "sites": [["Ca", "1a", 0, 0, 0], ["Y", "1a", 0, 0, 0.3769], ["Y", "1b", "1/3", "2/3", 0.5003], ["Y", "1b", "1/3", "2/3", 0.8685], ["Mg", "1c", "2/3", "1/3", 0.4338], ["Mg", "1c", "2/3", "1/3", 0.9351], ["Mg", "3d", 0.4956, 0.5044, 0.1888], ["Mg", "3d", 0.8364, 0.1636, 0.6836]], "relaxed_in": "r²SCAN", "starting_structure": "a calculated one from the Alexandria database"}, "values": {"mean_charges_e": {"Ca": 1.26, "Y": 1.12, "Mg": null}, "charges_of_unlike_sites_e": {"Y1": 1.14, "Y2": 1.17, "Y3": 1.07}, "mean_basin_volumes_Å3": {"Ca": 17.1, "Y": 24.3, "Mg": 26.8}, "electrons_outside_the_atoms_per_formula_unit": null}, "ground_state": {"method": "r²SCAN", "program": "our DFT code", "energy_above_hull_meV_per_atom": 7, "magnetic_order": "none"}, "notes_on_the_results": {"notes": ["The density has maxima away from the nuclei, whose 1.35 electrons per formula unit belong to no atom.", "Some are so faint that a small change of the density could remove them. Mg has −0.41 e with them and about −0.58 without, so its charge is not settled.", "The basins leave out 4% of the cell, where the density is under 0.001 electrons per bohr³ or belongs to no atom."]}, "run_times": {"this_property": ["Our DFT code, r²SCAN single point with Bader charges (12 atoms, 320 k-points): 48 s on 4 vCPUs (AMD EPYC)."]}}